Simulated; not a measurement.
{"material": "Ta₂Se on InP(110)", "family": "metallic compounds on III–V and II–VI semiconductors", "design": {"semiconductor": "InP", "face": "(110)", "contact": "Ta2Se"}, "name": "Ta₂Se on InP(110)", "semiconductor": "InP", "semiconductor_face": "(110)", "contact": "Ta2Se", "contact_structure": "relaxed from COD 1540056", "contact_space_group": "P4/nmm", "spin": "none, so any magnetic order is left out", "terminating_element": null, "segregated_element": null, "method": "Periodic cells of alternating semiconductor and contact, each with two interfaces and its own orientation of the contact, which takes the strain. The learned potential PET-MAD chose each cell's endings and arrangement. Our DFT code then relaxed all but the semiconductor's middle in r²SCAN (PAW, 480 eV). A barrier joins r²SCAN's Fermi level to the bulk's HSE06 band edges through the electrostatic potential in that middle, with spin–orbit coupling in the valence edge. It and the interface energy are means of the cell's two interfaces. The interface energy is against the bulk semiconductor and the strained contact, whose strain energy is the learned potential's, at the chemical potentials given, which are in the middle of any range that is left free, and against the pure element for any added atoms. That with no reservoir has each cell at the potentials that favour it least, of those that the two crystals allow. A relaxation has settled once its forces are under 0.12 eV/Å and the next step promises under 0.03 eV, or once they are under 0.35 eV/Å and two steps have gained under 0.03 eV.", "check_against_measurements": {"summary": "This method failed its comparison with measurements on such contacts. Against 47 published barriers of cleanly laid contacts on III–V crystals, nearly all pure metals and two on an antimony-covered face, it was 0.30 eV off (root mean square), and 0.19 eV too low on average. The difference between two contacts on one crystal was 0.22 eV off, which is worse than the 0.17 eV of predicting none, though the difference between two semiconductors under one metal did beat that. These compounds, the ordered alloys and interface energies are unchecked. So these values are this method's, and aren't known to be a real contact's.", "properties": {}}, "notes": ["every interface is clean and at 0 K; the search lets the outer 3 to 4 Å of each crystal mix, which for a reactive metal can take up most or all of the contact, as that may be only 11 Å thick", "the search is short and can miss the lowest arrangement, and the barriers have no image lowering or band bending", "the k-mesh is shifted to leave out the zone's centre, so states at a band's very edge aren't sampled; a negative barrier means that the Fermi level lies in the band, and its size is rough", "VASP supplied the band edges' small steps from the k-mesh to the true extrema, and the spin–orbit shift"], "caution": "Some of these results are doubtful; see the notes after them.", "electron_barrier_eV": 0.23, "hole_barrier_eV": 1.1, "hse06_band_gap_eV": 1.34, "interface_energy_J_per_m2": 0.36, "interface_energy_with_no_reservoir_J_per_m2": 1.15, "values_are": "means over the cells", "cells_without_a_result": 0, "barrier_standard_error_eV": 0.1, "barrier_standard_error_is": "from the 0.14 eV by which such a contact's cells usually scatter", "chemical_potentials_against_the_elements_eV": {"In": -0.38, "P": -0.38, "Ta": -0.39, "Se": -0.79}, "cells": [{"contact_face": "(001)", "contact_strains_percent": [1.0, -4.8], "area_angstrom2": 98.6, "formula": "In56P56Se37Ta47", "electron_barrier_eV": 0.16, "hole_barrier_eV": 1.17, "interface_energy_J_per_m2": 0.25, "k_mesh": [4, 4, 1], "largest_force_eV_per_angstrom": 0.116, "relaxation_settled": true, "thickest_mixed_layer_angstrom": 1.9, "contact_atoms": 84, "contact_atoms_over_3.6_angstrom_from_the_semiconductors": 56, "structure_from_the_learned_potential": {"lattice_angstrom": [[8.349, 5.904, 0.0], [-8.349, 5.904, 0.0], [2.206, 0.175, 47.78]], "species": ["Se", "Se", "Se", "Se", "Se", "Se", "Se", "Ta", "Se", "Ta", "Ta", "Ta", "Ta", "Ta", "Se", "P", "P", "P", "In", "In", "In", "In", "P", "Se", "In", "P", "In", "In", "P", "P", "P", "In", "P", "P", "P", "In", "In", "In", "In", "P", "In", "P", "In", "P", "In", "P", "P", "In", "In", "In", "In", "In", "P", "P", "P", "P", "In", "In", "In", "In", "P", "P", "P", "P", "In", "In", "In", "In", "P", "P", "P", "P", "In", "In", "In", "In", "P", "P", "P", "P", "In", "In", "In", "In", "P", "P", "P", "P", "In", "In", "In", "In", "P", "P", "P", "P", "In", "In", "In", "P", "P", "P", "In", "P", "In", "P", "P", "In", "In", "In", "P", "P", "In", "P", "In", "P", "P", "In", "P", "In", "P", "In", "In", "P", "Se", "P", "In", "Se", "P", "Ta", "Ta", "Ta", "Ta", "In", "Se", "Se", "Se", "Ta", "Se", "Se", "Se", "Se", "Se", "Se", "Se", "Se", "Se", "Se", "Se", "Se", "Se", "Ta", "Ta", "Ta", "Ta", "Ta", "Ta", "Ta", "Ta", "Ta", "Ta", "Ta", "Ta", "Ta", "Ta", "Ta", "Ta", "Ta", "Ta", "Ta", "Ta", "Ta", "Ta", "Ta", "Ta", "Ta", "Ta", "Ta", "Ta", "Ta", "Ta", "Ta", "Ta", "Ta", "Ta", "Ta", "Ta", "Se", "Se", "Se", "Se", "Se", "Se", "Se", "Se", "Se"], "cartesian_positions_angstrom": [[-4.7, 5.361, -17.472], [1.038, 1.392, -17.335], [-0.156, 5.851, -17.214], [-2.135, 3.343, -17.156], [2.606, 4.096, -16.855], [1.341, 8.932, -16.696], [4.254, 6.78, -16.641], [-5.064, 7.54, -16.087], [-2.532, 8.166, -16.085], [-2.519, 5.566, -15.974], [0.248, 3.589, -15.927], [-4.517, 3.248, -15.886], [1.924, 6.461, -15.857], [-6.887, 5.404, -15.545], [-0.334, 1.319, -14.617], [-4.61, 5.491, -14.443], [-1.273, 4.634, -14.051], [0.972, 5.082, -13.949], [-2.723, 2.383, -13.702], [2.382, 2.802, -13.633], [-1.856, 9.02, -13.598], [2.196, 8.288, -13.561], [0.415, 10.184, -13.507], [4.389, 4.703, -13.488], [-4.222, 5.963, -11.773], [-2.056, 7.379, -11.616], [-8.298, 5.925, -11.564], [0.039, 5.918, -11.487], [2.088, 1.56, -11.44], [6.25, 7.324, -11.383], [2.173, 7.3, -11.239], [4.234, 5.84, -11.15], [-4.162, 4.52, -9.562], [-0.005, 4.411, -9.422], [-0.009, 10.358, -9.417], [-2.025, 8.781, -9.426], [-2.123, 2.992, -9.404], [2.104, 8.955, -9.335], [2.071, 2.925, -9.316], [4.211, 4.287, -9.209], [-4.16, 5.891, -7.349], [-2.089, 1.51, -7.316], [0.024, 5.901, -7.312], [-2.063, 7.354, -7.311], [8.315, 5.891, -7.306], [2.104, 7.399, -7.302], [-6.276, 7.333, -7.27], [4.19, 5.928, -7.256], [-2.087, 8.855, -5.218], [2.087, 2.952, -5.218], [2.087, 8.855, -5.218], [-2.087, 2.952, -5.218], [-4.174, 4.428, -5.218], [0.0, 10.331, -5.218], [0.0, 4.428, -5.218], [4.174, 4.428, -5.218], [0.0, 0.0, -3.131], [4.174, 5.904, -3.131], [-4.174, 5.904, -3.131], [0.0, 5.904, -3.131], [-2.087, 7.38, -3.131], [-6.262, 7.38, -3.131], [2.087, 7.38, -3.131], [6.262, 7.38, -3.131], [2.087, 2.952, -1.044], [-2.087, 2.952, -1.044], [-2.087, 8.855, -1.044], [2.087, 8.855, -1.044], [0.0, 10.331, -1.044], [4.174, 4.428, -1.044], [-4.174, 4.428, -1.044], [0.0, 4.428, -1.044], [4.174, 5.904, 1.044], [0.0, 5.904, 1.044], [-8.349, 5.904, 1.044], [-4.174, 5.904, 1.044], [-6.262, 7.38, 1.044], [6.262, 7.38, 1.044], [-2.087, 7.38, 1.044], [2.087, 7.38, 1.044], [-2.087, 2.952, 3.131], [2.087, 8.855, 3.131], [2.087, 2.952, 3.131], [-2.087, 8.855, 3.131], [4.174, 4.428, 3.131], [0.0, 4.428, 3.131], [0.0, 10.331, 3.131], [-4.174, 4.428, 3.131], [0.0, 5.904, 5.218], [-4.174, 5.904, 5.218], [4.174, 5.904, 5.218], [0.0, 0.0, 5.218], [6.262, 7.38, 5.218], [2.087, 7.38, 5.218], [-6.262, 7.38, 5.218], [-2.087, 7.38, 5.218], [-2.09, 2.973, 7.279], [2.086, 2.943, 7.285], [-2.09, 8.862, 7.291], [-4.189, 4.405, 7.295], [0.015, 4.422, 7.299], [4.166, 4.424, 7.3], [2.064, 8.841, 7.315], [-0.015, 10.341, 7.338], [-4.148, 5.906, 9.334], [-6.271, 7.294, 9.328], [-2.049, 7.342, 9.364], [4.199, 5.879, 9.387], [8.255, 5.975, 9.384], [0.005, 5.872, 9.389], [6.186, 7.44, 9.409], [2.093, 7.369, 9.455], [2.212, 2.922, 11.309], [0.013, 4.205, 11.332], [2.026, 9.053, 11.358], [4.277, 4.347, 11.389], [-0.146, 10.419, 11.498], [-2.24, 2.981, 11.503], [-4.218, 4.595, 11.523], [-2.035, 8.677, 11.532], [-0.048, 11.448, 13.439], [-3.983, 6.049, 13.661], [-0.05, 5.075, 13.667], [-1.674, 7.135, 13.68], [2.746, 2.234, 13.8], [1.561, 8.696, 13.821], [4.346, 4.615, 13.997], [-2.762, 2.097, 14.02], [2.206, 6.233, 14.606], [6.697, 5.934, 15.203], [0.067, 7.624, 15.452], [0.919, 10.385, 15.469], [3.35, 8.342, 15.485], [0.758, 3.281, 15.699], [-4.816, 5.011, 15.89], [-1.408, 9.568, 16.304], [0.155, 0.881, 16.74], [2.168, 6.119, 16.997], [4.751, 6.77, 17.009], [-0.35, 5.699, 17.148], [2.847, 3.717, 17.269], [1.688, 8.639, 17.447], [0.292, 3.549, 20.16], [2.159, 6.179, 20.101], [4.014, 8.809, 20.171], [-5.27, 7.485, 20.17], [4.94, 4.213, 20.16], [6.788, 6.838, 20.164], [-2.489, 5.526, 20.159], [-0.634, 8.148, 20.164], [1.218, 10.783, 20.188], [-0.154, 5.848, 21.413], [1.693, 8.46, 21.419], [-4.803, 5.193, 21.427], [2.613, 3.891, 21.414], [4.462, 6.505, 21.412], [-2.018, 3.227, 21.422], [-2.95, 7.822, 21.416], [-1.099, 10.443, 21.42], [0.757, 1.265, 21.429], [0.301, 3.556, 23.06], [2.155, 6.174, 23.074], [4.007, 8.795, 23.064], [-5.269, 7.492, 23.059], [4.93, 4.211, 23.06], [6.786, 6.831, 23.061], [-2.482, 5.521, 23.054], [-0.625, 8.14, 23.061], [1.226, 10.764, 23.065], [-0.164, 5.847, 24.614], [1.692, 8.468, 24.622], [-4.802, 5.193, 24.615], [2.617, 3.88, 24.618], [4.472, 6.503, 24.618], [-2.02, 3.226, 24.614], [-2.948, 7.816, 24.61], [-1.095, 10.441, 24.619], [0.763, 1.258, 24.619], [0.299, 3.551, 26.261], [2.159, 6.181, 26.26], [4.008, 8.8, 26.261], [-5.268, 7.488, 26.259], [4.938, 4.215, 26.263], [6.79, 6.831, 26.26], [-2.487, 5.524, 26.26], [-0.624, 8.152, 26.256], [1.225, 10.766, 26.257], [-0.163, 5.856, 27.499], [1.69, 8.478, 27.532], [-4.81, 5.19, 27.51], [2.619, 3.882, 27.512], [4.477, 6.509, 27.533], [-2.023, 3.222, 27.511], [-2.94, 7.828, 27.505], [-1.09, 10.445, 27.534], [0.757, 1.253, 27.518]]}, "structure_relaxed_in_r2scan": {"lattice_angstrom": [[8.349, 5.904, 0.0], [-8.349, 5.904, 0.0], [2.329, 0.194, 47.687]], "species": ["Se", "Se", "Se", "Se", "Se", "Se", "Se", "Ta", "Se", "Ta", "Ta", "Ta", "Ta", "Ta", "Se", "P", "P", "P", "In", "In", "In", "In", "P", "Se", "In", "P", "In", "In", "P", "P", "P", "In", "P", "P", "P", "In", "In", "In", "In", "P", "In", "P", "In", "P", "In", "P", "P", "In", "In", "In", "In", "In", "P", "P", "P", "P", "In", "In", "In", "In", "P", "P", "P", "P", "In", "In", "In", "In", "P", "P", "P", "P", "In", "In", "In", "In", "P", "P", "P", "P", "In", "In", "In", "In", "P", "P", "P", "P", "In", "In", "In", "In", "P", "P", "P", "P", "In", "In", "In", "P", "P", "P", "In", "P", "In", "P", "P", "In", "In", "In", "P", "P", "In", "P", "In", "P", "P", "In", "P", "In", "P", "In", "In", "P", "Se", "P", "In", "Se", "P", "Ta", "Ta", "Ta", "Ta", "In", "Se", "Se", "Se", "Ta", "Se", "Se", "Se", "Se", "Se", "Se", "Se", "Se", "Se", "Se", "Se", "Se", "Se", "Ta", "Ta", "Ta", "Ta", "Ta", "Ta", "Ta", "Ta", "Ta", "Ta", "Ta", "Ta", "Ta", "Ta", "Ta", "Ta", "Ta", "Ta", "Ta", "Ta", "Ta", "Ta", "Ta", "Ta", "Ta", "Ta", "Ta", "Ta", "Ta", "Ta", "Ta", "Ta", "Ta", "Ta", "Ta", "Ta", "Se", "Se", "Se", "Se", "Se", "Se", "Se", "Se", "Se"], "cartesian_positions_angstrom": [[-4.825, 5.397, -17.426], [0.972, 1.461, -17.382], [-0.266, 5.863, -17.284], [-2.255, 3.407, -17.2], [2.485, 4.181, -16.973], [1.263, 8.967, -16.656], [4.243, 6.724, -16.255], [-5.163, 7.644, -16.127], [-2.622, 8.208, -16.203], [-2.588, 5.616, -16.015], [0.191, 3.66, -15.981], [-4.588, 3.257, -15.842], [1.808, 6.573, -15.903], [-6.936, 5.49, -15.543], [-0.446, 1.363, -14.7], [-4.692, 5.544, -14.43], [-1.37, 4.747, -14.082], [0.833, 5.193, -13.968], [-2.79, 2.455, -13.69], [2.185, 2.772, -13.682], [-1.852, 8.974, -13.624], [2.177, 8.344, -13.544], [0.385, 10.219, -13.519], [4.332, 4.543, -13.446], [-4.255, 5.992, -11.801], [-2.041, 7.344, -11.627], [-8.326, 5.899, -11.539], [0.099, 5.926, -11.451], [2.033, 1.573, -11.456], [6.242, 7.336, -11.418], [2.21, 7.312, -11.258], [4.249, 5.809, -11.179], [-4.174, 4.54, -9.575], [-0.014, 4.411, -9.407], [-0.021, 10.344, -9.407], [-2.035, 8.764, -9.448], [-2.142, 2.991, -9.422], [2.112, 8.957, -9.342], [2.064, 2.935, -9.328], [4.21, 4.286, -9.212], [-4.164, 5.891, -7.36], [-2.095, 1.515, -7.32], [0.021, 5.905, -7.313], [-2.068, 7.359, -7.311], [8.312, 5.895, -7.312], [2.105, 7.399, -7.304], [-6.278, 7.339, -7.277], [4.192, 5.926, -7.265], [-2.087, 8.855, -5.218], [2.087, 2.952, -5.218], [2.087, 8.855, -5.218], [-2.087, 2.952, -5.218], [-4.174, 4.428, -5.218], [0.0, 10.331, -5.218], [0.0, 4.428, -5.218], [4.174, 4.428, -5.218], [0.0, 0.0, -3.131], [4.174, 5.904, -3.131], [-4.174, 5.904, -3.131], [0.0, 5.904, -3.131], [-2.087, 7.38, -3.131], [-6.262, 7.38, -3.131], [2.087, 7.38, -3.131], [6.262, 7.38, -3.131], [2.087, 2.952, -1.044], [-2.087, 2.952, -1.044], [-2.087, 8.855, -1.044], [2.087, 8.855, -1.044], [0.0, 10.331, -1.044], [4.174, 4.428, -1.044], [-4.174, 4.428, -1.044], [0.0, 4.428, -1.044], [4.174, 5.904, 1.044], [0.0, 5.904, 1.044], [-8.349, 5.904, 1.044], [-4.174, 5.904, 1.044], [-6.262, 7.38, 1.044], [6.262, 7.38, 1.044], [-2.087, 7.38, 1.044], [2.087, 7.38, 1.044], [-2.087, 2.952, 3.131], [2.087, 8.855, 3.131], [2.087, 2.952, 3.131], [-2.087, 8.855, 3.131], [4.174, 4.428, 3.131], [0.0, 4.428, 3.131], [0.0, 10.331, 3.131], [-4.174, 4.428, 3.131], [0.0, 5.904, 5.218], [-4.174, 5.904, 5.218], [4.174, 5.904, 5.218], [0.0, 0.0, 5.218], [6.262, 7.38, 5.218], [2.087, 7.38, 5.218], [-6.262, 7.38, 5.218], [-2.087, 7.38, 5.218], [-2.083, 2.97, 7.294], [2.091, 2.951, 7.291], [-2.088, 8.862, 7.309], [-4.186, 4.404, 7.292], [0.012, 4.43, 7.295], [4.17, 4.426, 7.299], [2.074, 8.827, 7.333], [-0.004, 10.341, 7.343], [-4.141, 5.902, 9.346], [-6.241, 7.332, 9.341], [-2.067, 7.37, 9.39], [4.211, 5.816, 9.445], [8.292, 6.004, 9.382], [-0.016, 5.88, 9.403], [6.188, 7.411, 9.392], [2.101, 7.339, 9.444], [2.27, 2.996, 11.316], [0.003, 4.189, 11.311], [2.058, 9.016, 11.348], [4.278, 4.471, 11.564], [-0.123, 10.369, 11.447], [-2.233, 2.938, 11.497], [-4.199, 4.575, 11.521], [-2.102, 8.714, 11.57], [-0.171, 11.188, 13.475], [-3.958, 6.028, 13.663], [-0.135, 5.111, 13.635], [-1.678, 7.19, 13.718], [2.614, 2.08, 13.748], [1.616, 8.56, 13.827], [4.28, 4.332, 14.44], [-2.787, 1.976, 13.967], [2.118, 6.382, 14.491], [6.711, 5.877, 15.24], [0.075, 7.709, 15.596], [0.952, 10.334, 15.494], [3.418, 8.358, 15.544], [0.566, 3.295, 15.688], [-4.784, 5.017, 15.915], [-1.404, 9.619, 16.575], [0.13, 0.892, 16.792], [2.128, 6.283, 16.913], [4.788, 6.762, 17.029], [-0.365, 5.776, 17.299], [2.799, 3.802, 16.998], [1.766, 8.753, 17.56], [0.31, 3.602, 20.134], [2.18, 6.228, 20.078], [4.034, 8.868, 20.164], [-5.267, 7.546, 20.136], [4.946, 4.263, 20.131], [6.799, 6.893, 20.149], [-2.479, 5.579, 20.152], [-0.635, 8.208, 20.148], [1.221, 10.844, 20.176], [-0.141, 5.911, 21.365], [1.699, 8.518, 21.377], [-4.803, 5.252, 21.405], [2.626, 3.949, 21.374], [4.475, 6.556, 21.389], [-2.001, 3.284, 21.401], [-2.948, 7.876, 21.391], [-1.094, 10.502, 21.404], [0.767, 1.325, 21.407], [0.31, 3.614, 23.041], [2.161, 6.234, 23.039], [4.014, 8.855, 23.045], [-5.262, 7.547, 23.042], [4.939, 4.267, 23.04], [6.797, 6.889, 23.05], [-2.475, 5.577, 23.041], [-0.62, 8.198, 23.038], [1.23, 10.824, 23.052], [-0.157, 5.904, 24.597], [1.698, 8.526, 24.604], [-4.799, 5.248, 24.603], [2.623, 3.937, 24.602], [4.479, 6.56, 24.607], [-2.013, 3.281, 24.603], [-2.943, 7.873, 24.596], [-1.088, 10.496, 24.606], [0.769, 1.314, 24.609], [0.306, 3.605, 26.257], [2.164, 6.23, 26.256], [4.016, 8.852, 26.253], [-5.261, 7.54, 26.256], [4.94, 4.267, 26.254], [6.796, 6.886, 26.258], [-2.481, 5.573, 26.242], [-0.622, 8.2, 26.241], [1.23, 10.824, 26.253], [-0.16, 5.908, 27.48], [1.695, 8.525, 27.503], [-4.804, 5.243, 27.497], [2.624, 3.933, 27.491], [4.481, 6.56, 27.516], [-2.017, 3.273, 27.495], [-2.933, 7.875, 27.48], [-1.09, 10.496, 27.51], [0.765, 1.308, 27.508]]}}, {"contact_face": "(001)", "contact_strains_percent": [1.0, -4.8], "area_angstrom2": 98.6, "formula": "In46P47Se36Ta50", "electron_barrier_eV": 0.3, "hole_barrier_eV": 1.04, "interface_energy_J_per_m2": 0.46, "k_mesh": [4, 2, 1], "largest_force_eV_per_angstrom": 0.087, "relaxation_settled": true, "thickest_mixed_layer_angstrom": 0.5, "contact_atoms": 86, "contact_atoms_over_3.6_angstrom_from_the_semiconductors": 59, "structure_from_the_learned_potential": {"lattice_angstrom": [[4.174, 5.904, 0.0], [-12.523, 5.904, 0.0], [7.073, -1.389, 43.599]], "species": ["Se", "Se", "Se", "Se", "Se", "Se", "Se", "Ta", "Ta", "Ta", "Ta", "Ta", "Se", "Ta", "Ta", "Se", "P", "In", "P", "P", "In", "P", "In", "In", "In", "P", "In", "P", "P", "In", "In", "P", "P", "In", "P", "P", "In", "P", "In", "In", "In", "In", "In", "In", "P", "P", "P", "P", "In", "In", "In", "In", "P", "P", "P", "P", "In", "In", "In", "In", "P", "P", "P", "P", "In", "In", "In", "In", "P", "P", "P", "P", "In", "In", "In", "In", "P", "P", "P", "P", "In", "In", "In", "In", "P", "P", "P", "P", "P", "In", "In", "In", "P", "P", "P", "In", "In", "P", "In", "In", "P", "In", "P", "P", "P", "In", "Se", "In", "P", "P", "Ta", "Ta", "Ta", "Se", "Se", "Ta", "Ta", "Ta", "Se", "Ta", "Se", "Se", "Se", "Se", "Se", "Se", "Se", "Se", "Se", "Se", "Se", "Se", "Se", "Se", "Ta", "Ta", "Ta", "Ta", "Ta", "Ta", "Ta", "Ta", "Ta", "Ta", "Ta", "Ta", "Ta", "Ta", "Ta", "Ta", "Ta", "Ta", "Ta", "Ta", "Ta", "Ta", "Ta", "Ta", "Ta", "Ta", "Ta", "Ta", "Ta", "Ta", "Ta", "Ta", "Ta", "Ta", "Ta", "Ta", "Se", "Se", "Se", "Se", "Se", "Se", "Se", "Se", "Se"], "cartesian_positions_angstrom": [[-0.213, 0.95, -15.692], [1.178, 4.513, -15.474], [-3.181, 2.136, -15.452], [-9.284, 7.422, -15.03], [-4.809, 6.702, -14.823], [-1.647, 5.505, -14.496], [-6.232, 3.458, -14.358], [-0.835, 3.032, -14.236], [-3.824, 4.274, -14.102], [2.241, 6.347, -13.76], [-11.25, 6.448, -13.724], [2.106, 3.178, -13.63], [-9.233, 4.6, -13.317], [-0.538, 7.601, -13.256], [-4.122, 8.192, -13.078], [-8.43, 10.375, -12.938], [-2.566, 2.652, -12.454], [0.32, 4.966, -12.022], [-10.512, 7.585, -11.556], [-2.306, 7.392, -11.503], [-4.12, 5.41, -11.481], [-5.912, 7.408, -11.483], [-8.238, 6.236, -11.414], [-0.56, 0.631, -10.995], [-1.986, 2.826, -9.519], [-0.02, 4.477, -9.482], [-6.183, 8.957, -9.459], [-8.327, 10.394, -9.419], [-8.287, 4.57, -9.419], [-2.12, 8.858, -9.379], [2.08, 3.06, -9.288], [-4.114, 4.256, -9.261], [-6.233, 7.445, -7.349], [-0.006, 5.916, -7.332], [-2.067, 1.455, -7.313], [-2.11, 7.366, -7.306], [-4.19, 5.898, -7.301], [-10.43, 7.372, -7.301], [-8.337, 11.782, -7.284], [-8.307, 5.95, -7.276], [-6.262, 8.855, -5.218], [-6.262, 2.952, -5.218], [-10.436, 8.855, -5.218], [-2.087, 2.952, -5.218], [-8.349, 4.428, -5.218], [-4.174, 4.428, -5.218], [-8.349, 10.331, -5.218], [0.0, 4.428, -5.218], [-8.349, 5.904, -3.131], [-4.174, 5.904, -3.131], [-12.524, 5.904, -3.131], [0.0, 5.904, -3.131], [-6.262, 7.38, -3.131], [-2.087, 7.38, -3.131], [-10.436, 7.38, -3.131], [-2.087, 1.476, -3.131], [-6.262, 8.855, -1.044], [-6.262, 2.952, -1.044], [-10.436, 8.855, -1.044], [-2.087, 2.952, -1.044], [-8.349, 4.428, -1.044], [-4.174, 4.428, -1.044], [-8.349, 10.331, -1.044], [0.0, 4.428, -1.044], [-8.349, 5.904, 1.044], [-4.174, 5.904, 1.044], [-12.524, 5.904, 1.044], [0.0, 5.904, 1.044], [-6.262, 7.38, 1.044], [-2.087, 7.38, 1.044], [-10.436, 7.38, 1.044], [-2.087, 1.476, 1.044], [-6.262, 8.855, 3.131], [-6.262, 2.952, 3.131], [-10.436, 8.855, 3.131], [-2.087, 2.952, 3.131], [-8.349, 4.428, 3.131], [-4.174, 4.428, 3.131], [-8.349, 10.331, 3.131], [0.0, 4.428, 3.131], [-8.349, 5.904, 5.218], [-4.174, 5.904, 5.218], [-12.524, 5.904, 5.218], [0.0, 5.904, 5.218], [-6.262, 7.38, 5.218], [-2.087, 7.38, 5.218], [-10.436, 7.38, 5.218], [-2.087, 1.476, 5.218], [-8.316, 4.303, 7.207], [2.046, 2.973, 7.283], [-6.274, 8.833, 7.288], [-2.104, 2.996, 7.3], [-0.016, 4.467, 7.3], [-4.202, 4.45, 7.309], [-8.361, 10.317, 7.344], [-2.041, 8.757, 7.414], [-8.303, 5.794, 9.209], [-10.394, 7.232, 9.281], [-0.148, 0.144, 9.305], [-4.067, 5.975, 9.346], [-6.268, 7.328, 9.362], [0.011, 5.95, 9.432], [-2.166, 1.668, 9.457], [-2.058, 7.477, 9.7], [0.093, 3.983, 11.08], [-6.814, 9.105, 11.164], [-4.077, 4.142, 11.364], [-10.034, 8.612, 11.358], [-7.749, 4.574, 11.38], [3.416, 5.901, 11.871], [-1.674, 2.291, 11.976], [-2.011, 8.64, 12.066], [-5.852, 5.456, 12.678], [0.242, 7.192, 12.918], [-3.69, 6.949, 13.144], [1.157, 4.637, 13.188], [-4.638, 9.292, 13.227], [-8.497, 9.993, 13.435], [-6.842, 7.772, 13.727], [0.277, 1.234, 13.774], [-10.407, 5.28, 14.127], [-1.056, 3.473, 14.22], [-6.565, 3.916, 14.473], [-10.357, 8.673, 14.706], [2.82, 5.784, 15.06], [-8.192, 9.667, 17.654], [-8.659, 6.392, 17.636], [-4.946, 9.017, 17.62], [1.059, 4.431, 17.7], [0.616, 1.155, 17.656], [-2.173, 5.095, 17.648], [-2.647, 1.82, 17.657], [-5.415, 5.738, 17.644], [-1.7, 8.362, 17.67], [-6.804, 7.707, 18.912], [-7.275, 4.427, 18.918], [-3.564, 7.052, 18.919], [-10.048, 8.36, 18.93], [-10.515, 5.08, 18.914], [-0.786, 3.108, 18.933], [2.935, 5.737, 18.93], [-4.02, 3.775, 18.929], [-0.315, 6.395, 18.935], [-8.2, 9.676, 20.566], [-8.664, 6.396, 20.554], [-4.955, 9.02, 20.553], [1.078, 4.425, 20.579], [0.614, 1.145, 20.576], [-2.169, 5.082, 20.565], [-2.632, 1.798, 20.571], [-5.415, 5.74, 20.555], [-1.706, 8.362, 20.566], [-6.809, 7.707, 22.115], [-7.273, 4.431, 22.109], [-3.564, 7.053, 22.121], [-10.054, 8.363, 22.129], [-10.515, 5.083, 22.123], [-0.781, 3.113, 22.133], [2.935, 5.739, 22.135], [-4.025, 3.774, 22.126], [-0.316, 6.394, 22.133], [-8.198, 9.681, 23.768], [-8.668, 6.402, 23.765], [-4.957, 9.017, 23.751], [1.077, 4.431, 23.769], [0.614, 1.147, 23.773], [-2.174, 5.091, 23.771], [-2.634, 1.802, 23.77], [-5.41, 5.749, 23.755], [-1.708, 8.36, 23.759], [-6.806, 7.715, 25.037], [-7.273, 4.427, 24.991], [-3.553, 7.049, 25.049], [-10.057, 8.375, 25.05], [-10.519, 5.09, 25.05], [-0.778, 3.117, 25.045], [2.933, 5.744, 25.047], [-4.022, 3.767, 25.033], [-0.312, 6.396, 25.049]]}, "structure_relaxed_in_r2scan": {"lattice_angstrom": [[4.174, 5.904, 0.0], [-12.523, 5.904, 0.0], [6.964, -1.435, 43.472]], "species": ["Se", "Se", "Se", "Se", "Se", "Se", "Se", "Ta", "Ta", "Ta", "Ta", "Ta", "Se", "Ta", "Ta", "Se", "P", "In", "P", "P", "In", "P", "In", "In", "In", "P", "In", "P", "P", "In", "In", "P", "P", "In", "P", "P", "In", "P", "In", "In", "In", "In", "In", "In", "P", "P", "P", "P", "In", "In", "In", "In", "P", "P", "P", "P", "In", "In", "In", "In", "P", "P", "P", "P", "In", "In", "In", "In", "P", "P", "P", "P", "In", "In", "In", "In", "P", "P", "P", "P", "In", "In", "In", "In", "P", "P", "P", "P", "P", "In", "In", "In", "P", "P", "P", "In", "In", "P", "In", "In", "P", "In", "P", "P", "P", "In", "Se", "In", "P", "P", "Ta", "Ta", "Ta", "Se", "Se", "Ta", "Ta", "Ta", "Se", "Ta", "Se", "Se", "Se", "Se", "Se", "Se", "Se", "Se", "Se", "Se", "Se", "Se", "Se", "Se", "Ta", "Ta", "Ta", "Ta", "Ta", "Ta", "Ta", "Ta", "Ta", "Ta", "Ta", "Ta", "Ta", "Ta", "Ta", "Ta", "Ta", "Ta", "Ta", "Ta", "Ta", "Ta", "Ta", "Ta", "Ta", "Ta", "Ta", "Ta", "Ta", "Ta", "Ta", "Ta", "Ta", "Ta", "Ta", "Ta", "Se", "Se", "Se", "Se", "Se", "Se", "Se", "Se", "Se"], "cartesian_positions_angstrom": [[-0.177, 0.876, -15.682], [1.257, 4.484, -15.402], [-3.095, 2.12, -15.362], [-9.33, 7.374, -15.048], [-4.812, 6.621, -14.816], [-1.587, 5.456, -14.377], [-6.187, 3.358, -14.436], [-0.762, 2.955, -14.223], [-3.78, 4.278, -14.123], [2.335, 6.268, -13.671], [-11.236, 6.412, -13.707], [2.168, 3.149, -13.539], [-9.09, 4.566, -13.359], [-0.519, 7.585, -13.205], [-4.063, 8.121, -13.067], [-8.242, 10.203, -12.982], [-2.524, 2.604, -12.399], [0.369, 4.954, -12.0], [-10.509, 7.519, -11.506], [-2.286, 7.378, -11.444], [-4.143, 5.413, -11.477], [-5.95, 7.423, -11.52], [-8.24, 6.192, -11.411], [-0.592, 0.445, -11.028], [-2.024, 2.82, -9.62], [-0.052, 4.466, -9.494], [-6.18, 8.928, -9.455], [-8.343, 10.332, -9.371], [-8.303, 4.563, -9.398], [-2.14, 8.865, -9.343], [2.035, 3.035, -9.272], [-4.14, 4.27, -9.256], [-6.239, 7.438, -7.339], [-0.003, 5.904, -7.344], [-2.095, 1.485, -7.352], [-2.111, 7.358, -7.29], [-4.196, 5.903, -7.296], [-10.457, 7.357, -7.281], [-8.382, 11.789, -7.285], [-8.323, 5.953, -7.271], [-6.262, 8.855, -5.218], [-6.262, 2.952, -5.218], [-10.436, 8.855, -5.218], [-2.087, 2.952, -5.218], [-8.349, 4.428, -5.218], [-4.174, 4.428, -5.218], [-8.349, 10.331, -5.218], [0.0, 4.428, -5.218], [-8.349, 5.904, -3.131], [-4.174, 5.904, -3.131], [-12.524, 5.904, -3.131], [0.0, 5.904, -3.131], [-6.262, 7.38, -3.131], [-2.087, 7.38, -3.131], [-10.436, 7.38, -3.131], [-2.087, 1.476, -3.131], [-6.262, 8.855, -1.044], [-6.262, 2.952, -1.044], [-10.436, 8.855, -1.044], [-2.087, 2.952, -1.044], [-8.349, 4.428, -1.044], [-4.174, 4.428, -1.044], [-8.349, 10.331, -1.044], [0.0, 4.428, -1.044], [-8.349, 5.904, 1.044], [-4.174, 5.904, 1.044], [-12.524, 5.904, 1.044], [0.0, 5.904, 1.044], [-6.262, 7.38, 1.044], [-2.087, 7.38, 1.044], [-10.436, 7.38, 1.044], [-2.087, 1.476, 1.044], [-6.262, 8.855, 3.131], [-6.262, 2.952, 3.131], [-10.436, 8.855, 3.131], [-2.087, 2.952, 3.131], [-8.349, 4.428, 3.131], [-4.174, 4.428, 3.131], [-8.349, 10.331, 3.131], [0.0, 4.428, 3.131], [-8.349, 5.904, 5.218], [-4.174, 5.904, 5.218], [-12.524, 5.904, 5.218], [0.0, 5.904, 5.218], [-6.262, 7.38, 5.218], [-2.087, 7.38, 5.218], [-10.436, 7.38, 5.218], [-2.087, 1.476, 5.218], [-8.316, 4.322, 7.211], [2.074, 2.994, 7.272], [-6.277, 8.851, 7.267], [-2.084, 2.962, 7.359], [-0.011, 4.473, 7.303], [-4.183, 4.443, 7.315], [-8.344, 10.338, 7.332], [-2.045, 8.774, 7.412], [-8.311, 5.767, 9.256], [-10.356, 7.274, 9.257], [-0.103, 0.184, 9.292], [-4.1, 5.982, 9.353], [-6.286, 7.336, 9.325], [0.019, 5.984, 9.408], [-2.145, 1.651, 9.538], [-2.082, 7.492, 9.697], [0.046, 4.037, 11.076], [-6.782, 8.961, 11.199], [-4.114, 4.122, 11.375], [-10.077, 8.626, 11.356], [-7.797, 4.541, 11.44], [3.645, 5.872, 11.839], [-1.405, 2.26, 12.071], [-1.964, 8.544, 12.087], [-5.89, 5.38, 12.711], [0.256, 7.09, 12.914], [-3.696, 6.924, 13.198], [0.996, 4.48, 13.246], [-4.769, 9.21, 13.245], [-8.428, 9.886, 13.423], [-6.874, 7.625, 13.768], [0.374, 1.225, 13.831], [-10.477, 4.992, 14.561], [-1.042, 3.354, 14.443], [-6.591, 3.866, 14.501], [-10.232, 8.53, 14.712], [2.778, 5.69, 14.913], [-8.206, 9.641, 17.632], [-8.669, 6.371, 17.605], [-4.96, 8.992, 17.602], [1.053, 4.395, 17.659], [0.602, 1.124, 17.643], [-2.178, 5.057, 17.63], [-2.648, 1.776, 17.638], [-5.422, 5.713, 17.612], [-1.706, 8.334, 17.632], [-6.817, 7.682, 18.867], [-7.284, 4.402, 18.864], [-3.568, 7.028, 18.879], [-10.063, 8.334, 18.889], [-10.526, 5.057, 18.866], [-0.79, 3.082, 18.903], [2.925, 5.704, 18.888], [-4.032, 3.749, 18.891], [-0.324, 6.364, 18.898], [-8.208, 9.653, 20.535], [-8.675, 6.374, 20.523], [-4.963, 8.996, 20.516], [1.066, 4.399, 20.551], [0.604, 1.12, 20.547], [-2.178, 5.054, 20.54], [-2.641, 1.773, 20.547], [-5.425, 5.714, 20.52], [-1.714, 8.334, 20.529], [-6.82, 7.681, 22.091], [-7.284, 4.404, 22.082], [-3.57, 7.027, 22.093], [-10.062, 8.336, 22.113], [-10.529, 5.058, 22.101], [-0.786, 3.09, 22.123], [2.926, 5.713, 22.118], [-4.034, 3.747, 22.104], [-0.322, 6.37, 22.115], [-8.208, 9.651, 23.762], [-8.676, 6.376, 23.745], [-4.97, 8.992, 23.724], [1.068, 4.401, 23.773], [0.611, 1.127, 23.771], [-2.178, 5.056, 23.762], [-2.64, 1.777, 23.763], [-5.423, 5.718, 23.732], [-1.714, 8.335, 23.741], [-6.817, 7.685, 24.999], [-7.288, 4.397, 24.955], [-3.564, 7.024, 25.003], [-10.06, 8.344, 25.039], [-10.525, 5.058, 25.018], [-0.79, 3.092, 25.038], [2.929, 5.716, 25.024], [-4.037, 3.743, 25.01], [-0.324, 6.369, 25.025]]}}], "notes_on_the_results": {"notes": ["in 1 of its 2 cells the two crystals have mixed, so the interface isn't abrupt: the barrier there is that of the mixed layer found, and not of the contact's own crystal and face, and the interface energy includes the heat of that reaction, as far as this thin cell and short search let it go", "the search could add or remove atoms at the chemical potentials given, as if from a reservoir, and the interface energy includes what that gained; had the two crystals been their only source, with pure elements left over, the same cells would give 1.15 J/m², or less if those elements reacted in turn"]}, "run_times": ["structure search with the learned potential PET-MAD, 2 runs (179 to 196 atoms): 757 to 1,081 s each on 16 vCPUs (AMD EPYC, Intel Xeon).", "r²SCAN relaxation in our DFT code (196 atoms): 412 s on 60 vCPUs (AMD EPYC).", "r²SCAN single point in our DFT code (196 atoms): 892 s on 60 vCPUs (AMD EPYC).", "r²SCAN relaxation in our DFT code (179 atoms): 2,152 s on 16 vCPUs (AMD EPYC).", "r²SCAN single point in our DFT code (179 atoms): 215 s on 60 vCPUs (AMD EPYC)."]}